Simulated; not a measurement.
{"formula": "AgPt2Se4", "space_group": "P2/m", "property": "effective masses", "method": {"name": "r²SCAN without spin–orbit coupling or phonons, as the bare bands' conductivity masses, averaged over each edge's carriers at 300 K", "program": "The DFT code and BoltzTraP2 26.3.1"}, "notes": ["A carrier's mass is the harmonic mean over directions.", "The distance to the next band is the least at one k-point, among the states within 0.1 eV of the edge.", "Coordinates of k are in the reciprocal axes of the conventional cell.", "The remaining notes are on the crystal's structure and ground state.", "r²SCAN puts Cu's and Ag's filled d levels too high, so such a compound's gap is typically 0.6 to 1.1 eV too narrow, and can close."], "caution": "Some of these results are doubtful; see the notes after them.", "values": {"electron_mass_mₑ": 0.22, "electron_masses_by_direction_mₑ": {"at 14° from c": 0.3, "across that direction": 0.2}, "electron_density_of_states_mass_mₑ": 0.34, "effective_density_of_conduction_states_at_300_K_per_cm3": 4.9e+18, "conduction_bottom_at": "near k = (0.28, 0.5, 0.25)", "distance_to_the_next_conduction_band_eV": 0.26, "hole_mass_mₑ": 0.78, "hole_masses_by_direction_mₑ": {"at 14° from c": 0.38, "at 14° from the normal to the bc plane": 1.4, "along b": 1.9}, "hole_density_of_states_mass_mₑ": 1.1, "effective_density_of_valence_states_at_300_K_per_cm3": 2.8e+19, "valence_top_at": "zone-boundary point k = (0, 0.5, 0)", "distance_to_the_next_valence_band_eV": 0.31}, "structure": {"cell": {"a": 6.568, "b": 7.5, "c": 7.164, "beta": 117.54}, "sites": [["Ag", "2m", 0.2319, 0, 0.4165], ["Pt", "1b", 0, 0.5, 0], ["Pt", "1h", 0.5, 0.5, 0.5], ["Pt", "2j", 0.5, 0.2556, 0], ["Se", "2m", 0.2475, 0, 0.7858], ["Se", "2n", 0.2268, 0.5, 0.7938], ["Se", "4o", 0.3003, 0.2781, 0.2257]], "relaxed_in": "r²SCAN", "starting_structure": "a calculated one, made by putting other elements into a structure from the Materials Project or the Crystallography Open Database and relaxing it with the learned potential PET-OMat"}, "ground_state": {"method": "r²SCAN", "program": "dft", "energy_above_hull_meV_per_atom": 21, "magnetic_order": "none"}, "notes_on_the_results": {"notes": ["The gap of these bands, 0.19 eV, is well under HSE06's with spin–orbit coupling, 0.69, so a light band's mass is probably too light."], "on_the_method": {"known_error": "These bands' gap is far from HSE06's, which our tests don't cover, and a light band's mass can then be off by a factor of two or more."}}, "run_times": {"this_property": ["r²SCAN single point with band energies, 6 runs (14 atoms, 72 k-points): from 18 s (bands at 62 k-points) to 61 s (bands at 320 k-points) on 16 vCPUs, summing to 3.1 min.", "r²SCAN single point with band energies (14 atoms, 72 k-points, bands at 1 k-point): 18 s on 4 vCPUs (AMD EPYC).", "BoltzTraP2, band interpolation and Boltzmann transport (14 atoms, 5 bands, 670 irreducible k-points): 26 s on 4 vCPUs (AMD EPYC).", "Together these used 53 vCPU-minutes."]}}